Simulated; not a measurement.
{"material": "amorphous Zn₄₆In₃₄Zr₂₀ oxide", "family": "amorphous oxide semiconductors", "design": {"base": "Zn", "second": "In", "second_percent": 34, "third": "Zr", "third_percent": 20, "fourth": null, "fourth_percent": 0}, "nominal_atomic_percent": {"In": 14.35, "O": 57.81, "Zn": 19.41, "Zr": 8.44}, "method": "One cell of this glass, which learned potentials quenched from the melt and DFT then relaxed. One cell's values scatter about the glass's. Springs kept the hot anions from pairing. So fast a quench leaves more disorder than a real glass has, and the composition may really crystallise or unmix. VASP then calculated the cells in r²SCAN+rVV10 at one k-point, without spin. A cell counts as relaxed if no force is over 0.15 eV/Å. A learned potential proposes how the ions follow a strain or a field, and directions in which it slides are pinned. That can leave one cell's modulus a fifth too high. The moduli are Voigt's averages, an upper bound. Neighbours are counted within 1.32 times the cation's usual distance to its three nearest anions, and their means are over the cations. The mean bond length averages each kind of bond's median. The formation energy is from the elements' crystals and molecules, whose runs had their own cutoff and k-meshes, with no correction. The electrons' responses are plain r²SCAN's. ε∞ is from our DFT code, by perturbation theory on a 3×3×3 mesh, with the cells as VASP had relaxed them. The ions' part of κ is VASP's, with Born charges from a finite field at one k-point. The spectrum is VASP's, of independent electrons on a 3×3×3 mesh, with the empty bands raised by HSE06's shift. Tauc's line is fitted where α is 30,000 to 200,000 per cm, and no gap is given where it ends well below the cells' lowest transitions. The index is at 633 nm, from our DFT code's ε∞, with that spectrum's dispersion.", "check_against_measurements": {"summary": "Against measurements on dense films and bulk glasses of oxides and oxynitrides, this method's mean error, and its root-mean-square error in a change, were: density 1% low and 5% (45 cases); Young's modulus 18% low and 21% (29 cases); index 1% high and 3% (34 cases); dielectric constant κ 3% low and 37% (76 cases); Tauc gap 13% low and 23% (31 cases, and 1 with no value). Over amorphous materials of all sorts, they were 1% high and 2% for 50 bond lengths, and 1% high and 13% for 53 coordination numbers. No formation energy or thermal conductivity was compared. Those cases had ε∞ from VASP's finite field at one k-point, so the index and κ with our DFT code's ε∞ haven't been compared with measurements.", "properties": {"density": {"bar": "met", "least_change_taken_as_resolved": "12%"}, "Young's modulus": {"bar": "missed, with an error in a change of 21% (23% among films), against a bar of 11% and 64% for predicting no change", "least_change_taken_as_resolved": "26%"}, "refractive index": {"bar": "missed, with an error in a change of 4.1% among films, against a bar of 3.5% and 19% for predicting no change", "least_change_taken_as_resolved": "7%"}, "dielectric constant κ": {"bar": "missed, with an error in a change of 37% (45% among films), against a bar of 15% and 90% for predicting no change", "least_change_taken_as_resolved": "57%"}, "mean bond length": {"bar": "missed, with an error in a change of 2.7% among films, against a bar of 2% and 22% for predicting no change", "least_change_taken_as_resolved": "4%"}, "mean coordination number": {"bar": "missed, with an error in a change of 13% (15% among films), against a bar of 10% and 69% for predicting no change", "least_change_taken_as_resolved": "17%"}}}, "atoms_in_the_cell": {"In": 14, "O": 56, "Zn": 19, "Zr": 8}, "density_g_per_cm3": 5.941, "youngs_modulus_gpa": 78.832, "mean_coordination": 5.049, "mean_bond_length_angstrom": 2.08, "formation_energy_ev_per_atom": -2.11, "static_dielectric_constant": 19.526, "refractive_index": 2.124, "bulk_modulus_gpa": 85.838, "shear_modulus_gpa": 29.263, "electronic_dielectric_constant": 4.318, "hse06_gap_between_levels_at_gamma_ev": 2.867, "failures": [], "structure_from_the_learned_potential": {"cubic_cell_side_angstrom": 10.784, "positions_angstrom": {"In": [[4.372, 3.661, 0.93], [1.409, 2.797, 1.664], [1.265, 9.4, 0.117], [6.173, 0.539, 9.879], [10.331, 5.706, 0.353], [1.759, 3.672, 7.792], [5.208, 6.08, 2.919], [10.58, 1.458, 9.734], [0.218, 6.634, 6.186], [8.62, 2.332, 1.786], [1.825, 1.525, 4.8], [2.648, 8.46, 4.417], [7.786, 7.738, 4.872], [5.35, 10.341, 4.887]], "O": [[5.198, 9.501, 9.164], [10.383, 10.186, 9.642], [5.64, 9.918, 1.028], [0.783, 5.221, 4.738], [8.826, 5.741, 9.696], [6.074, 7.103, 1.368], [1.518, 7.515, 2.867], [3.257, 8.861, 0.924], [9.143, 2.725, 9.072], [3.662, 6.658, 10.054], [1.017, 10.525, 4.18], [7.006, 5.971, 4.153], [3.866, 6.701, 4.383], [2.18, 0.485, 0.646], [10.061, 7.692, 7.799], [8.222, 4.101, 0.843], [1.291, 5.654, 7.819], [2.15, 9.036, 8.884], [0.533, 4.698, 1.807], [5.548, 3.942, 2.667], [8.602, 2.739, 6.064], [9.796, 7.981, 4.565], [2.55, 3.367, 0.006], [8.631, 3.578, 3.558], [6.866, 9.313, 3.956], [5.475, 3.967, 5.537], [3.722, 9.993, 3.584], [10.488, 1.71, 1.021], [10.469, 9.548, 1.634], [7.546, 0.065, 8.269], [0.954, 7.214, 10.698], [0.382, 2.402, 3.548], [9.981, 10.357, 6.944], [3.875, 3.965, 7.875], [6.492, 2.41, 8.605], [7.497, 8.049, 6.961], [6.941, 4.979, 7.878], [4.529, 6.727, 7.258], [6.213, 7.052, 9.48], [3.181, 2.1, 2.827], [3.391, 5.401, 1.961], [4.729, 1.557, 0.339], [6.166, 1.425, 5.564], [7.784, 0.748, 0.574], [1.476, 1.871, 8.716], [8.159, 8.728, 10.149], [0.782, 2.797, 6.164], [9.055, 6.726, 1.734], [5.621, 0.954, 3.036], [1.38, 8.386, 6.036], [4.374, 9.371, 6.367], [3.639, 1.97, 5.572], [5.735, 4.362, 10.34], [4.095, 1.066, 8.321], [8.637, 0.696, 3.205], [9.194, 5.388, 6.083]], "Zn": [[7.377, 4.508, 5.876], [10.588, 0.371, 2.773], [9.032, 10.016, 0.444], [5.639, 8.311, 7.54], [7.939, 1.569, 4.714], [0.698, 9.345, 7.72], [7.046, 10.479, 2.331], [4.515, 5.62, 5.786], [10.388, 7.87, 2.678], [2.529, 6.925, 1.101], [7.709, 7.036, 0.184], [3.019, 1.629, 9.923], [1.998, 7.009, 8.966], [3.602, 10.008, 8.033], [8.16, 5.224, 2.63], [1.775, 5.571, 3.161], [8.248, 1.695, 7.612], [10.554, 9.605, 5.291], [8.503, 6.311, 7.81]], "Zr": [[4.965, 5.61, 8.857], [8.728, 9.238, 8.269], [5.008, 2.409, 7.198], [5.034, 8.214, 10.776], [4.916, 2.554, 3.982], [10.201, 3.73, 4.955], [3.927, 0.087, 1.73], [7.622, 3.969, 9.625]]}}, "structure_relaxed_by_dft": {"cubic_cell_side_angstrom": 10.775, "positions_angstrom": {"In": [[4.361, 3.657, 0.932], [1.403, 2.793, 1.649], [1.264, 9.395, 0.121], [6.178, 0.541, 9.864], [10.32, 5.708, 0.359], [1.753, 3.655, 7.795], [5.201, 6.078, 2.92], [10.564, 1.439, 9.713], [0.218, 6.638, 6.191], [8.609, 2.322, 1.789], [1.832, 1.512, 4.795], [2.646, 8.476, 4.437], [7.787, 7.714, 4.873], [5.353, 10.345, 4.885]], "O": [[5.2, 9.496, 9.145], [10.375, 10.155, 9.63], [5.645, 9.908, 1.03], [0.791, 5.219, 4.748], [8.815, 5.74, 9.691], [6.069, 7.088, 1.365], [1.533, 7.517, 2.873], [3.26, 8.87, 0.916], [9.152, 2.738, 9.059], [3.654, 6.662, 10.053], [1.031, 10.494, 4.187], [6.988, 5.953, 4.158], [3.869, 6.719, 4.381], [2.164, 0.501, 0.673], [10.04, 7.69, 7.799], [8.211, 4.097, 0.842], [1.288, 5.638, 7.814], [2.147, 9.039, 8.888], [0.532, 4.692, 1.808], [5.57, 3.947, 2.657], [8.608, 2.752, 6.057], [9.793, 7.967, 4.566], [2.54, 3.369, 10.759], [8.631, 3.567, 3.547], [6.861, 9.291, 3.966], [5.45, 3.957, 5.539], [3.727, 9.999, 3.578], [10.47, 1.717, 1.003], [10.467, 9.543, 1.631], [7.551, 0.073, 8.256], [0.953, 7.214, 10.701], [0.382, 2.373, 3.536], [9.964, 10.357, 6.948], [3.865, 3.96, 7.856], [6.49, 2.405, 8.61], [7.481, 8.043, 6.954], [6.924, 4.967, 7.866], [4.49, 6.725, 7.263], [6.203, 7.044, 9.459], [3.188, 2.137, 2.822], [3.389, 5.389, 1.969], [4.726, 1.554, 0.334], [6.186, 1.43, 5.564], [7.778, 0.761, 0.565], [1.471, 1.838, 8.692], [8.109, 8.743, 10.157], [0.792, 2.788, 6.149], [9.05, 6.719, 1.744], [5.634, 0.955, 3.031], [1.379, 8.387, 6.059], [4.341, 9.362, 6.336], [3.654, 1.939, 5.559], [5.721, 4.36, 10.332], [4.096, 1.062, 8.307], [8.643, 0.678, 3.207], [9.183, 5.398, 6.059]], "Zn": [[7.36, 4.509, 5.857], [10.604, 0.376, 2.763], [9.022, 10.013, 0.453], [5.619, 8.299, 7.518], [7.962, 1.55, 4.722], [0.711, 9.394, 7.719], [7.057, 10.452, 2.336], [4.482, 5.613, 5.785], [10.392, 7.863, 2.68], [2.536, 6.92, 1.102], [7.706, 7.023, 0.184], [3.016, 1.621, 9.909], [1.985, 7.005, 8.958], [3.594, 9.997, 8.019], [8.134, 5.211, 2.62], [1.777, 5.568, 3.168], [8.243, 1.709, 7.602], [10.527, 9.602, 5.288], [8.488, 6.292, 7.797]], "Zr": [[4.946, 5.598, 8.852], [8.712, 9.219, 8.274], [5.01, 2.405, 7.185], [5.046, 8.214, 10.758], [4.926, 2.559, 3.969], [10.197, 3.725, 4.948], [3.929, 0.084, 1.727], [7.617, 3.964, 9.625]]}}, "run_times": ["r²SCAN response to a field in our DFT code, 4 runs (97 to 100 atoms): 26 to 28 s each on one H100."]}